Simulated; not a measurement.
{"series": "Core levels after adsorption of Cl on bare Cu", "what_changes": "the face", "about": "These values are gathered from the members' own records, and the series may have further members that aren't given here. A pair of members is compared in the methods that have both. The methods disagree on it if two put it in opposite orders, each by more than any stated margin, and it's otherwise too close to tell if one is within that margin. Signs are counted likewise. A percentage is null where the mean size is within the margin. Agreement between methods doesn't show that they're right.", "quantities": [{"quantity": "Cl 2p3/2 binding energy from the Fermi level, in eV", "methods_and_checks": ["Plane-wave PAW DFT in VASP 6.6.1, as the difference of total energies with and without a core hole, corrected on a surface for the hole's periodic images. Each functional takes the same structure, which r²SCAN+rVV10 in our DFT code relaxed, mostly from a learned potential's proposal. Each element's binding energies are tied to one measured line, so the functionals' agreement on their size shows little, and it's their changes between members that test them. The runs have a frozen core, and on our test molecules r²SCAN's 2p shifts of Al, Si, P and S were on average 6 to 7% larger than all-electron PySCF's, by up to 0.6 eV, and some metals' were off by as large a share or more. A small shift whose initial- and final-state parts nearly cancel can be off by a larger one. A member with unlike atoms of an element gives the sort that its note names. Unless the quantity names an element, that atom can be of another element from one member to the next, as the one that binds comes first. Outside metals each face has its own zero, its vacuum level, so a change of binding energy between faces includes that of their potentials, and spectra wouldn't show it as it stands. Members can differ in their site and coverage, and their own records have the known errors."], "members": [{"member": "bare Cu(111)", "note": "2p3/2 of Cl, bonded to 3 Cu of the surface", "r²SCAN": 198.34, "RPBE": 198.41, "PBEsol": 198.41}, {"member": "bare Cu(100)", "note": "2p3/2 of Cl, bonded to 4 Cu of the surface", "r²SCAN": 198.7, "RPBE": 198.74, "PBEsol": 198.75}], "agreement": {"margin": 0.1, "all methods": {"on_each_member's_sign": {"agree": 2, "disagree": 0}, "on_each_pair's_order": {"agree": 1, "disagree": 0}}, "RPBE against r²SCAN": {"on_each_member's_sign": {"agree": 2, "disagree": 0}, "on_each_pair's_order": {"agree": 1, "disagree": 0}, "mean_difference": 0.055, "mean_absolute_difference_as_percent_of_the_mean_size": 0.0, "mean_absolute_difference_in_changes_between_members_as_percent_of_their_mean_size": 8.3}, "PBEsol against r²SCAN": {"on_each_member's_sign": {"agree": 2, "disagree": 0}, "on_each_pair's_order": {"agree": 1, "disagree": 0}, "mean_difference": 0.06, "mean_absolute_difference_as_percent_of_the_mean_size": 0.0, "mean_absolute_difference_in_changes_between_members_as_percent_of_their_mean_size": 5.6}}}, {"quantity": "shift from the substrate's own line, of a surface atom that the species has changed, in eV", "methods_and_checks": ["Plane-wave PAW DFT in VASP 6.6.1, as the difference of total energies with and without a core hole, corrected on a surface for the hole's periodic images. Each functional takes the same structure, which r²SCAN+rVV10 in our DFT code relaxed, mostly from a learned potential's proposal. Each element's binding energies are tied to one measured line, so the functionals' agreement on their size shows little, and it's their changes between members that test them. The runs have a frozen core, and on our test molecules r²SCAN's 2p shifts of Al, Si, P and S were on average 6 to 7% larger than all-electron PySCF's, by up to 0.6 eV, and some metals' were off by as large a share or more. A small shift whose initial- and final-state parts nearly cancel can be off by a larger one. A member with unlike atoms of an element gives the sort that its note names. Unless the quantity names an element, that atom can be of another element from one member to the next, as the one that binds comes first. Outside metals each face has its own zero, its vacuum level, so a change of binding energy between faces includes that of their potentials, and spectra wouldn't show it as it stands. Members can differ in their site and coverage, and their own records have the known errors."], "members": [{"member": "bare Cu(111)", "note": "2p3/2 of surface Cu bonded to 9 Cu, and to Cl of the species", "r²SCAN": -0.23, "RPBE": -0.24, "PBEsol": -0.23}, {"member": "bare Cu(100)", "note": "2p3/2 of surface Cu bonded to 8 Cu, and to Cl of the species", "r²SCAN": -0.29, "RPBE": -0.3, "PBEsol": -0.3}], "agreement": {"margin": 0.1, "all methods": {"on_each_member's_sign": {"agree": 2, "disagree": 0}, "on_each_pair's_order": {"agree": 0, "disagree": 0, "too_close_to_tell": 1}}, "RPBE against r²SCAN": {"on_each_member's_sign": {"agree": 2, "disagree": 0}, "on_each_pair's_order": {"agree": 0, "disagree": 0, "too_close_to_tell": 1}, "mean_difference": -0.01, "mean_absolute_difference_as_percent_of_the_mean_size": 3.8, "mean_absolute_difference_in_changes_between_members_as_percent_of_their_mean_size": null}, "PBEsol against r²SCAN": {"on_each_member's_sign": {"agree": 2, "disagree": 0}, "on_each_pair's_order": {"agree": 0, "disagree": 0, "too_close_to_tell": 1}, "mean_difference": -0.005, "mean_absolute_difference_as_percent_of_the_mean_size": 1.9, "mean_absolute_difference_in_changes_between_members_as_percent_of_their_mean_size": null}}}]}